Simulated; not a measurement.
{"material": "amorphous As₂₅Se₆₀Te₁₅", "nominal_atomic_percent": {"As": 25.0, "Se": 60.0, "Te": 15.0}, "how_its_cells_were_made": "A learned potential (a NEP) cooled 6 melts of about 100 atoms (starting temperature 1200 K) at 0.7 K/ps, under 0.3 GPa, and another, PET-MAD, annealed them. VASP, in r²SCAN+rVV10 without spin, then relaxed each glass's atoms and volume at 0 K. The melts were cooled under a load, which was chosen to bring six trial glasses near their measured densities. So fast a quench leaves more disorder than a real glass has, and the composition may really crystallise or unmix.", "cell": "Number 6 of 6. One cell's values scatter about the glass's.", "atoms_in_the_cell": {"As": 26, "Se": 61, "Te": 15}, "structure": {"method": "A learned potential's quench, last relaxed in r²SCAN+rVV10 by our DFT code.", "cubic_cell_side_angstrom": 14.553, "positions_angstrom": {"As": [[11.21, 3.46, 13.94], [9.99, 5.85, 7.84], [7.16, 4.13, 9.49], [14.5, 3.81, 6.6], [7.48, 13.61, 10.19], [1.63, 7.79, 3.94], [7.5, 7.32, 1.04], [1.58, 7.02, 7.38], [13.71, 1.08, 3.0], [7.66, 1.23, 11.26], [3.16, 2.44, 0.83], [12.04, 6.45, 1.55], [7.67, 2.33, 14.53], [11.89, 10.97, 2.01], [14.28, 2.04, 14.06], [3.03, 11.58, 0.7], [10.62, 9.22, 7.24], [14.37, 5.95, 13.53], [4.78, 13.81, 8.28], [4.05, 5.72, 2.26], [14.53, 4.79, 3.21], [7.78, 4.31, 3.51], [13.2, 2.14, 9.4], [1.71, 12.1, 7.17], [3.88, 12.47, 4.35], [0.09, 7.21, 10.52]], "Se": [[14.43, 1.52, 7.38], [5.88, 10.29, 2.77], [3.24, 7.56, 5.74], [5.11, 4.52, 8.21], [5.69, 5.85, 0.48], [2.57, 4.76, 0.55], [1.97, 13.73, 9.07], [1.8, 4.65, 7.87], [4.69, 1.88, 13.5], [8.31, 0.31, 13.36], [1.12, 1.29, 12.19], [8.98, 6.35, 13.92], [1.53, 7.25, 12.43], [5.94, 5.02, 11.42], [9.77, 3.91, 12.04], [5.5, 14.18, 5.04], [12.39, 10.92, 13.01], [12.14, 7.75, 3.6], [9.28, 7.53, 6.19], [0.34, 3.07, 10.85], [3.02, 7.28, 9.36], [9.57, 4.04, 5.15], [10.78, 7.73, 14.48], [9.73, 2.74, 1.18], [9.69, 10.04, 2.78], [7.03, 11.0, 6.51], [12.71, 4.36, 8.71], [1.15, 10.18, 3.88], [12.85, 3.2, 2.32], [11.5, 0.17, 2.73], [4.72, 2.78, 2.64], [8.54, 2.38, 6.52], [12.11, 1.36, 13.21], [3.14, 1.03, 8.22], [14.0, 7.56, 0.74], [7.06, 0.08, 8.06], [8.63, 6.5, 3.02], [5.11, 13.53, 10.68], [4.95, 10.44, 9.65], [13.86, 12.1, 7.04], [1.98, 13.6, 5.33], [0.63, 10.96, 0.71], [0.32, 0.27, 1.0], [8.72, 13.57, 1.88], [5.26, 3.57, 6.09], [2.91, 13.04, 13.41], [5.09, 8.24, 8.84], [3.4, 13.44, 2.2], [8.3, 6.27, 9.5], [3.17, 8.02, 2.11], [11.35, 12.29, 0.06], [9.15, 10.15, 8.95], [12.75, 6.45, 11.8], [11.72, 7.5, 8.54], [6.89, 8.65, 12.54], [8.75, 10.19, 12.59], [1.35, 3.37, 4.48], [12.2, 12.67, 3.7], [6.13, 5.42, 4.89], [14.1, 9.59, 10.02], [13.4, 13.81, 10.13]], "Te": [[12.93, 5.77, 5.17], [8.04, 11.27, 1.3], [10.02, 2.04, 10.28], [11.03, 13.34, 10.33], [10.25, 13.16, 7.63], [7.67, 12.85, 4.86], [1.41, 10.88, 11.09], [13.63, 10.07, 5.4], [3.98, 3.42, 11.64], [6.87, 9.12, 4.72], [10.29, 8.99, 10.98], [10.87, 1.15, 6.79], [4.91, 10.1, 12.22], [6.53, 1.01, 2.0], [0.13, 12.32, 13.14]]}}, "density": {"method": "The volume that VASP's r²SCAN+rVV10 gave after the learned potential's quench.", "known_error": "It was about 4% under the measured density in 32 chalcogenide glasses and films.", "g_per_cm3": 4.68}, "thermal_conductivity": {"method": "Calculated by the harmonic theory of Allen and Feldman, in r²SCAN+rVV10 without spin, by our plane-wave PAW DFT code. That relaxed the cell's atoms again at its volume, to 0.003 eV/Å, and found its force constants by perturbation theory, at 300 eV and Γ. They were interpolated to 4×4×4 wavevectors. The long-ranged forces of the Born charges are left out in this cell, where the filled and empty levels at that k-point, which may be a defect's, lie within 0.5 eV, and the levels there are smeared by 0.05 eV. A mode's diffusivity sums its couplings to the others by the heat flux, and we gave that sum's delta function a Gaussian's standard deviation of 0.33 meV, which is four spacings of the lower half of the modes. The modes have Bose–Einstein statistics, and the structure is frozen at every temperature. Anharmonicity, the long free paths of sound waves, any electrons' heat and a film's interfaces are left out.", "known_error": "It usually reads low, and it failed its check on changes. For about 35 chalcogenide glasses and films at room temperature, it gave a median of about 0.75 of the measured value, and 0.6 to 1.15 for eight in ten. Most bulk selenides read about 0.7, as did Ge₂Sb₂Te₅, the best-measured film, while one laboratory's films and two Te-rich glasses mostly read high. It followed the changes among bulk Ge–Ga–Se glasses, but among like tellurides it did worse than assuming none. Other temperatures are unchecked, and many such glasses soften or crystallise below 600 K.", "cautions": ["Some of these results are doubtful; see the notes after them."], "at_300_k_w_per_m_k": 0.142, "along_x_y_and_z_at_300_k_w_per_m_k": [0.154, 0.118, 0.155], "by_temperature_w_per_m_k": {"100 K": 0.132, "150 K": 0.138, "200 K": 0.14, "250 K": 0.141, "300 K": 0.142, "400 K": 0.143, "500 K": 0.143, "600 K": 0.143}, "notes_on_the_results": {"cautions": ["In this cell, some interpolated modes away from Γ are imaginary, and are left out."]}}, "run_times": ["r²SCAN+rVV10 relaxation, perturbation theory and Allen–Feldman sums in our DFT code (102 atoms): 1,210 s on 16 vCPUs (AMD EPYC)."]}